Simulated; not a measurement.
{"formula": "ScAu", "space_group": "P2_1/m", "property": "Bader charges", "method": {"name": "r²SCAN, with Bader's analysis of the density", "program": "our DFT code", "known_error": "In our tests on over 100 crystals, our DFT code's and VASP's mean charges of an element differed by 0.01 e in the median, and by about 0.3 e at most, in perchlorates, where our DFT code's match a calculation with all the electrons."}, "notes": ["A Bader charge is not an oxidation state: in a salt it's usually smaller, and in an alloy it also counts how the atoms share the space.", "Our own script averages the atoms' charges, and gives any maximum of the density on a bond between two like atoms of a non-metal or metalloid to those atoms.", "Electrons between the atoms, as in an electride, count as an atom's unless the density has a maximum there.", "The values leave out spin–orbit coupling."], "values": {"mean_charges_e": {"Sc": 1.65, "Au": -1.65}, "mean_basin_volumes_Å3": {"Sc": 11.3, "Au": 28.5}}, "structure": {"cell": {"a": 3.39, "b": 4.503, "c": 5.355, "beta": 103.16}, "sites": [["Sc", "2e", 0.1158, 0.25, 0.2819], ["Au", "2e", 0.4219, 0.25, 0.8205]], "relaxed_in": "r²SCAN", "starting_structure": "a calculated one from the Alexandria database"}, "ground_state": {"method": "r²SCAN", "program": "our DFT code", "energy_above_hull_meV_per_atom": 0, "magnetic_order": "none"}, "run_times": {"this_property": ["Our DFT code, r²SCAN single point with Bader charges (4 atoms, 2,700 k-points): 14 s on 16 vCPUs (AMD EPYC)."]}}